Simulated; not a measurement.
{"formula": "LaCuS2", "space_group": "P2_1/c", "property": "point defect", "of": {"defect": "Cl on S's site", "site": ["S", "4e", 0.4156, 0.1173, 0.725]}, "method": {"name": "r²SCAN supercell at one k-point, searched from several starting structures in PBEsol, corrected for its size, and set against HSE06's band edges", "program": "VASP 6.6.1, with our DFT code for the band edges and the permittivity, and pydefect 0.10.1 for the correction", "known_error": "Twenty donors' levels were 0.15 eV from measured ones on average, but the seven deeper than 0.1 eV were 0.4 off and the worst 1.4; formation energies were 0.5 eV off for Schottky and Frenkel pairs, nearly all in halides, and a like calculation of neutral oxygen vacancies was 0.8 eV off."}, "notes": ["Charges from +1 to −1 were calculated, in a supercell of 48 atoms whose images lie 9.9 Å apart. There, at one mean-value k-point, away from Γ, VASP relaxed eleven defect structures with PBEsol, and then, with r²SCAN, the best at each charge that the defect held. A relaxation stops, often at its first step in the second functional, once it is predicted to gain under 4 meV more in the first or 8 meV in the second, and that gain is counted. One that runs out of steps may have up to 50 meV left. The size correction (after Kumagai and Oba) uses a static permittivity of 16.2 to 20.0 by axis. Of two sites it is on the one that is lowest at a charge of +1, by 0.03 eV in PBEsol. Its other charges were started only there, and on another site its levels may differ.", "The remaining notes are on the crystal's structure and ground state.", "A real form can lie above another if it is made at high pressure or temperature. DFT can also misrank two forms, as r²SCAN puts rutile above anatase, and hcp Co above bcc.", "r²SCAN puts Cu's and Ag's filled d levels too high, so such a compound's gap is typically 0.6 to 1.1 eV too narrow, and can close."], "caution": "Some of these results are doubtful; see the notes after them.", "structure": {"cell": {"a": 6.618, "b": 7.311, "c": 6.929, "beta": 98.05}, "sites": [["La", "4e", 0.1898, 0.0534, 0.301], ["Cu", "4e", 0.4258, 0.6608, 0.4496], ["S", "4e", 0.092, 0.7261, 0.4984], ["S", "4e", 0.4156, 0.1173, 0.725]], "relaxed_in": "r²SCAN", "starting_structure": "a measured one from the Crystallography Open Database"}, "values": {"host_band_gap_eV": 2.19, "stable_charges": [1, -1], "further_charges_may_be_stable": true, "transition_levels": [{"charges": "+1/-1", "above_valence_band_eV": 2.09, "below_conduction_band_eV": 0.11}], "formation_energy_with_fermi_level_at_valence_band_top_eV": {"+1": -0.24, "-1": 3.93}, "formation_energy_with_fermi_level_in_mid_gap_eV": 0.86, "growth_for_these_energies": {"favours_the_defect": "most", "chemical_potentials_from_elements_at_0_K_eV": {"Cl": -2.04, "S": -0.85}, "in_equilibrium_with": ["elemental Cu", "solid LaSCl (structure by analogy)"]}}, "ground_state": {"method": "r²SCAN", "program": "our DFT code", "energy_above_hull_meV_per_atom": 12, "magnetic_order": "none"}, "notes_on_the_results": {"notes": ["Aligned by the mean electrostatic potential, HSE06's valence-band top lies 0.55 eV below r²SCAN's, and its conduction-band bottom 0.10 eV above r²SCAN's, whose gap is 1.55 eV with the supercell's settings. Unless it is said below, a deep level stays put while those edges move, so its depth changes by that edge's shift.", "The level (+1/−1) takes more than one electron at once, but there the charge 0 lies 0.08 eV higher by a hydrogen-like estimate, so near that a negative U isn't shown.", "At a charge of +1, it has 1 Cu at 2.52 Å and 3 La at 2.95 to 3.10 Å, where S had 3 Cu at 2.36 to 2.56 Å and 3 La at 2.92 to 3.14 Å (of which 2 Cu are now 3.18 to 3.81 Å away), and one Cu atom has moved 1.3 Å away from the defect's site. At a charge of −1, it has 1 Cu at 2.37 Å and 3 La at 2.85 to 2.93 Å, where S had 3 Cu at 2.36 to 2.56 Å and 3 La at 2.92 to 3.14 Å (of which 2 Cu are now 3.07 to 3.14 Å away), and lies 0.7 Å off the site.", "Much of the conduction-band bottom lies on La, whose 4f levels r²SCAN misplaces, so the defect's levels are less sure than usual.", "Cl₂ is taken as no richer than at 1000 K and 1 bar, and all else is at 0 K. With the Fermi level less than 0.24 eV above the valence-band top its energy is below zero, so it would form until it had pushed the Fermi level back.", "The level (+1/−1) lies so near the conduction-band bottom that the charge −1 may not be stable. Only the nearest neighbours are listed, so longer bonds may be left out.", "The remaining notes are on the crystal's structure and ground state.", "The crystal lies 12 meV per atom above another structure of this formula, one from our own calculations in space group Pnma."]}, "run_times": {"this_property": ["Our DFT code, r²SCAN single point (16 atoms, 36 k-points): 17 s on 4 vCPUs (AMD EPYC).", "Our DFT code, HSE06 single point (16 atoms, 36 k-points): 2.6 min on 16 vCPUs (AMD EPYC).", "Our DFT code, r²SCAN single point with band energies (16 atoms, 60 k-points, bands at 4 k-points): 18 s on 4 vCPUs (AMD EPYC).", "Our DFT code, r²SCAN DFPT Γ-point phonons, permittivity and Born charges with their ground state (16 atoms, 48 k-points, 5×5×5 k-mesh for the density and further k-points of its own for the field's response): 2.1 min on 16 vCPUs (AMD EPYC).", "pydefect, finite-size charge corrections, 10 runs: 2 to 3 s each on 4 vCPUs, summing to 22 s.", "Its runs, timed or not, include those on the perfect crystal, and any on an element, but not those behind its hull of competing phases."]}}